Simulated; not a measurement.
{"formula": "FeAl2SnO6", "space_group": "P1", "property": "Bader charges", "method": {"name": "r²SCAN+U (U = 2.5 eV on Fe), with Bader's analysis of the density", "program": "our DFT code", "known_error": "In our tests on over 100 crystals, our DFT code's and VASP's mean charges of an element differed by 0.01 e in the median, and by about 0.3 e at most, in perchlorates, where our DFT code's match a calculation with all the electrons."}, "notes": ["A Bader charge is not an oxidation state: in a salt it's usually smaller, and in an alloy it also counts how the atoms share the space.", "Our own script averages the atoms' charges, and gives any maximum of the density on a bond between two like atoms of a non-metal or metalloid to those atoms.", "The values leave out spin–orbit coupling.", "The remaining notes are on the crystal's structure and ground state.", "In our tests on oxides, the gap in r²SCAN with a U missed measured ones by 0.5 eV on average, and was about as often too wide as too narrow.", "r²SCAN+U can choose the wrong magnetic order, or give one to a crystal that really has none."], "structure": {"cell": {"a": 5.034, "b": 5.062, "c": 5.322, "alpha": 117.78, "beta": 90.49, "gamma": 119.8}, "sites": [["Fe", "1a", 0, 0, 0], ["Al", "1a", 0.2206, 0.4342, 0.6487], ["Al", "1a", 0.7217, 0.4351, 0.1446], ["Sn", "1a", 0.5108, 0.0137, 0.5177], ["O", "1a", 0.0894, 0.529, 0.3589], ["O", "1a", 0.3554, 0.2827, 0.8505], ["O", "1a", 0.4416, 0.2719, 0.3512], ["O", "1a", 0.578, 0.9151, 0.8521], ["O", "1a", 0.8375, 0.9157, 0.3586], ["O", "1a", 0.9405, 0.5031, 0.8501]], "relaxed_in": "r²SCAN+U (U = 2.5 eV on Fe)", "starting_structure": "a calculated one from the Alexandria database"}, "values": {"mean_charges_e": {"Fe": 1.48, "Al": 2.59, "Sn": 2.53, "O": -1.53}, "mean_basin_volumes_Å3": {"Fe": 9.5, "Al": 3.3, "Sn": 10.1, "O": 12.1}}, "ground_state": {"method": "r²SCAN+U", "program": "our DFT code", "energy_above_hull_meV_per_atom": 80, "magnetic_order": "antiferromagnetic"}, "run_times": {"this_property": ["Our DFT code, r²SCAN+U single point with Bader charges (20 atoms, 240 k-points, spin-polarised): 64 s on 16 vCPUs (AMD EPYC)."]}}